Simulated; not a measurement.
{"material": "amorphous Al₇₀Mg₃₀ oxide", "nominal_atomic_percent": {"Al": 29.79, "Mg": 12.77, "O": 57.45}, "how_its_cells_were_made": "The learned potential PET-MAD-S 1.6 cooled 6 melts of about 101 atoms (starting temperature 3000 to 3600 K) at 66 to 78 K/ps, with its pressure corrected to DFT's, to 45% of their starting temperature, and then to 300 K in a few ps. VASP, in r²SCAN+rVV10 without spin, then relaxed each glass's atoms and volume at 0 K. Springs kept the hot anions from pairing. So fast a quench leaves more disorder than a real glass has, and the composition may really crystallise or unmix.", "cells": 6, "density": {"method": "The volume that VASP's r²SCAN+rVV10 gave after the learned potential's quench.", "known_error": "It was 4% from the measured density (root mean square) in 45 oxide glasses and dense films.", "g_per_cm3": 3.06}, "thermal_conductivity": {"method": "Calculated by the harmonic theory of Allen and Feldman, in r²SCAN+rVV10 without spin, by our plane-wave PAW DFT code. That relaxed each cell's atoms again at its volume, to 0.003 eV/Å, and found its force constants by perturbation theory, at 500 eV and Γ. They were interpolated to 4×4×4 wavevectors, with the long-ranged forces of the Born charges. A mode's diffusivity sums its couplings to the others by the heat flux, and we gave that sum's delta function a Gaussian's standard deviation of 1.4 to 1.5 meV, which is four spacings of the lower half of the modes. The modes have Bose–Einstein statistics, and the structure is frozen at every temperature. Anharmonicity, the long free paths of sound waves, any electrons' heat and a film's interfaces are left out.", "known_error": "It usually reads low, and it failed its check on films. For about 55 bulk oxide glasses at room temperature, it gave a median 0.8 of the measured value, and 0.65 to 1.1 for eight in ten. About a quarter of those were measured as diffusivities, which we multiplied by our own heat capacities. For 19 oxide and nitride films the median was 0.8 too, but that range was 0.5 to 1.6, and it predicted the changes between one laboratory's films no better than assuming none. In–Zn and In–Ga–Zn oxides read 0.45 to 0.75, and no oxide of Hf or Zr could be checked. Other temperatures are nearly unchecked, and the cold values can be much lower still, as Si₃N₄'s was at 100 K.", "numerical_tests": "In tests on three to fourteen oxide cells each, other k-points, a higher cutoff or HSE06 moved the value at 300 K by under 2%. Twice the atoms moved Al₂O₃'s by 2%, and SiO₂'s by −1 ± 8%. VASP's force constants, with our own sum, agreed within 3% in two cells.", "cautions": ["Some of these results are doubtful; see the notes after them."], "at_300_k_w_per_m_k": 1.52, "its_standard_error_over_the_cells": 0.02, "by_cell_at_300_k_w_per_m_k": {"1": 1.49, "2": 1.53, "3": 1.49, "4": 1.53, "5": 1.59, "6": 1.5}, "thermal_diffusivity_at_300_k_mm2_per_s": 0.61, "by_temperature_w_per_m_k": {"100 K": 0.603, "150 K": 0.949, "200 K": 1.21, "250 K": 1.39, "300 K": 1.52, "400 K": 1.69, "500 K": 1.78, "600 K": 1.84}, "notes_on_the_results": {"cautions": ["In cells 3 and 5, halving or doubling the Gaussian changes the value at 100 K by 10%."]}}, "minimum_thermal_conductivity": {"method": "Cahill and Pohl's formula, for comparison, with the speeds of sound from Voigt's averages of VASP's r²SCAN+rVV10 elastic constants. For those a learned potential proposed how the ions follow a strain.", "known_error": "For about 75 oxides and nitrides, the value at 300 K was a median 1.0 times the measured one, and 0.7 to 1.6 for eight in ten. Such cells' Young's moduli average about a fifth under the measured ones, so the speeds are probably a tenth low.", "longitudinal_and_transverse_speeds_km_per_s": [7.84, 4.23], "at_300_k_w_per_m_k": 1.4, "at_high_temperature_w_per_m_k": 1.8}, "thermodynamics": {"method": "Our harmonic sums over the same r²SCAN+rVV10 modes of our DFT code, at constant volume.", "known_error": "They weren't checked against measurements. They leave out anharmonicity, expansion, the glass transition and the configurational entropy.", "heat_capacity_j_per_g_k": {"100 K": 0.243, "150 K": 0.427, "200 K": 0.586, "250 K": 0.715, "300 K": 0.815, "400 K": 0.952, "500 K": 1.03, "600 K": 1.09}, "vibrational_entropy_at_300_k_j_per_k_and_mole_of_atoms": 14.0, "zero_point_energy_mev_per_atom": 86.8}, "vibrations": {"method": "Our sums over the same harmonic r²SCAN+rVV10 modes and Allen–Feldman diffusivities of our DFT code, with the cells pooled. A participation ratio is 1 where all atoms share a mode's energy equally.", "known_error": "They weren't checked against measurements. In four cells of various glasses, VASP's wavenumbers agreed within about 5 cm⁻¹ (root mean square). So small a cell describes the lowest band poorly, and overstates a localised mode's participation ratio.", "columns": ["per cent of the modes", "their mean diffusivity in mm²/s", "per cent of the conductivity at 300 K", "their mean participation ratio at Γ", "per cent of the infrared intensity at Γ, by the Born charges of every cell"], "by_wavenumber_per_cm": {"0 to 100": [2.5, 1.347, 8.2, 0.32, 0.6], "100 to 200": [11.8, 0.801, 22.2, 0.48, 2.7], "200 to 300": [15.4, 0.731, 24.6, 0.49, 5.7], "300 to 400": [15.1, 0.655, 19.5, 0.5, 10.4], "400 to 500": [13.2, 0.53, 12.0, 0.47, 12.6], "500 to 600": [11.4, 0.376, 6.2, 0.41, 15.7], "600 to 700": [10.4, 0.286, 3.5, 0.33, 17.7], "700 to 800": [8.9, 0.246, 2.0, 0.26, 18.7], "800 to 900": [7.8, 0.244, 1.4, 0.21, 11.3], "900 to 1000": [3.3, 0.248, 0.5, 0.1, 4.3], "1000 to 1100": [0.1, 0.176, 0.0, 0.02, 0.4]}}, "dielectric_response": {"method": "Perturbation theory in r²SCAN+rVV10 by our DFT code, on a shifted 2×2×2 mesh, with the ions' part from the harmonic modes at Γ. One soft mode can dominate that part in a cell, so these are medians over every cell.", "known_error": "These weren't themselves checked against measurements. In 356 oxide cells both constants were a median 2% above those of a method in VASP, whose static constant erred by about 25% against measured oxides. That one was 1.6 to 1.8 times too high for five of nine films with much La or Zr, and only 0.4 to 0.6 of the four highest measured constants, those of Nb₂O₅, SrTa₂O₆, LaLuO₃ and a bismuth borate.", "electronic_dielectric_constant": 2.79, "static_dielectric_constant": 9.05, "mean_born_charges_e": {"Al": 2.66, "Mg": 2.01, "O": -1.83}}, "run_times": ["r²SCAN+rVV10 relaxation, perturbation theory with a field and Allen–Feldman sums in our DFT code, 6 runs (99 to 101 atoms): 343 to 390 s each on 16 vCPUs (AMD EPYC)."]}